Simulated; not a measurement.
{"material": "amorphous Si₀.₆Ca₀.₄O₁.₆ on GaP", "family": "amorphous insulators on silicon, germanium and other cubic channels", "design": {"channel": "GaP", "host": "Si", "guest": "Ca", "share": 0.4, "nitrogen": 0}, "what": "one periodic stack of amorphous Si₀.₆Ca₀.₄O₁.₆ and GaP(001), with two interfaces", "formula": "Ca20Ga48O92P40Si30", "method": "A stack is periodic, with two abrupt interfaces on GaP(001), and has no native oxide, interlayer, hydrogen or fixed charge. Both of the channel's faces end in Ga. The insulator has just enough extra anions to take the electrons of the faces' cut bonds. The insulator was melted and quenched between the faces by the learned potential PET-MAD, with every mass set to 25 u, under restraints that keep the channel whole, its back bonds free of anions, the anions apart and the film unpolarised. Then r²SCAN relaxed it for up to about eight steps at one k-point, with the channel's inner planes held, and lined up the two sides by the potentials at their atoms. The insulator's edges are medians over 6 cells of the glass alone, which PET-MAD quenched and r²SCAN relaxed. They are from PBE0 with 1/ε∞ of exact exchange, in one snapshot of PET-MAD's zero-point and 300 K vibrations. The channel's edges are HSE06's at r²SCAN's lattice, with the valence edge raised as spin–orbit coupling raises r²SCAN's. The code is our DFT code, but for the channel's lattice and spin–orbit shift and the glass's ε∞, which are VASP's.", "check_against_measurements": {"summary": "This method failed its check, against internal photoemission from one group on 12 channels and photoemission from seven groups on silicon. Between channels, a change in the insulator's conduction edge over the channel's valence edge was 0.68 eV off (root mean square), where 0.5 was allowed and predicting no change gives 0.70. A change of insulator was 0.69 eV off for electrons, against 0.64, and 0.87 for holes, against 0.92. Without silica, both were about twice as far off as predicting no change. Against internal photoemission, the conduction edges of insulators other than silica lay 0.5 eV too low on silicon, on average, and 0.5 eV too high on germanium. Barriers for holes were 0.7 eV too high on average, and Al₂O₃'s and HfO₂'s on silicon 0.9 to 2.3 eV too high. Nine of the alloy channels weren't compared, SiGe among them. The channel's gap, which the barrier for electrons subtracts, is unchecked, as are the density, the permittivity and the bonds.", "properties": {}}, "caveats": ["The potential feels no long-range field, and it sets where the ions near the interface end up, and so the interface's dipole. Melting eight pairs again in r²SCAN moved their mean barriers by up to 0.7 eV, and the standard errors leave that out.", "A stack has a gap if r²SCAN gives it over 0.3 eV at its one k-point. The others are averaged in, and the mean is unsound if they are the majority.", "By our own rule, a cell is partly crystallised if its cations' strongest Bragg peak is over half a perfect crystal's. Glassy ones have 0.15 to 0.4 of it, and some lie between.", "The hybrid's gaps of these glasses can miss those of real films by about 2 eV either way. Silica's is 9.9 eV against a measured 8.9 (Afanas'ev and Stesmans, 2000)."], "this_stack": {"electron_barrier_ev": 1.581, "hole_barrier_ev": 4.067, "r2scan_gap_at_one_k_point_ev": 2.159}, "mean_of_all_stacks": {"electron_barrier_ev": 2.4, "hole_barrier_ev": 3.248, "percent_with_a_gap": 100.0}, "partly_crystallised": false, "strongest_bragg_peak_of_the_cations": 0.151, "mean_atom_of_the_channel_faces": {"bonds_to_insulator_anions": 2.0, "bonds_to_insulator_cations": 0.0, "bonds_along_the_face": 0.0, "share_with_under_four_bonds": 0.062}, "largest_force_left_ev_angstrom": 0.1, "quench_ps": 13.8, "structure_from_learned_potential": {"lattice_angstrom": [[10.9, 0.0, 0.0], [0.0, 10.9, 0.0], [0.0, 0.0, 33.881]], "sites_fractional": [["Ga", 0.9735, 0.9805, 0.4093], ["Ga", 0.2898, 0.2653, 0.406], ["Ga", 0.9754, 0.4563, 0.4012], ["Ga", 0.2816, 0.7921, 0.3976], ["Ga", 0.5163, 0.0134, 0.402], ["Ga", 0.7381, 0.2429, 0.3995], ["Ga", 0.4902, 0.4992, 0.3956], ["Ga", 0.784, 0.7435, 0.4], ["P", 0.1328, 0.3612, 0.3651], ["P", 0.3829, 0.1263, 0.3615], ["P", 0.1241, 0.8903, 0.3644], ["P", 0.371, 0.6344, 0.3598], ["P", 0.6279, 0.3803, 0.3595], ["P", 0.8734, 0.1168, 0.3646], ["P", 0.6327, 0.8668, 0.3657], ["P", 0.8913, 0.614, 0.3594], ["Ga", 0.0016, 0.2444, 0.3237], ["Ga", 0.2518, 0.0065, 0.322], ["Ga", 0.0081, 0.7534, 0.3221], ["Ga", 0.2441, 0.4982, 0.3228], ["Ga", 0.5025, 0.253, 0.321], ["Ga", 0.7495, 0.9957, 0.323], ["Ga", 0.5047, 0.7532, 0.3217], ["Ga", 0.7535, 0.5026, 0.3204], ["P", 0.125, 0.125, 0.2815], ["P", 0.375, 0.375, 0.2815], ["P", 0.125, 0.625, 0.2815], ["P", 0.375, 0.875, 0.2815], ["P", 0.625, 0.125, 0.2815], ["P", 0.875, 0.375, 0.2815], ["P", 0.625, 0.625, 0.2815], ["P", 0.875, 0.875, 0.2815], ["Ga", 0.0, 0.0, 0.2413], ["Ga", 0.25, 0.25, 0.2413], ["Ga", 0.0, 0.5, 0.2413], ["Ga", 0.25, 0.75, 0.2413], ["Ga", 0.5, 0.0, 0.2413], ["Ga", 0.75, 0.25, 0.2413], ["Ga", 0.5, 0.5, 0.2413], ["Ga", 0.75, 0.75, 0.2413], ["P", 0.125, 0.375, 0.2011], ["P", 0.375, 0.125, 0.2011], ["P", 0.125, 0.875, 0.2011], ["P", 0.375, 0.625, 0.2011], ["P", 0.625, 0.375, 0.2011], ["P", 0.875, 0.125, 0.2011], ["P", 0.625, 0.875, 0.2011], ["P", 0.875, 0.625, 0.2011], ["Ga", 0.0, 0.25, 0.1609], ["Ga", 0.25, 0.0, 0.1609], ["Ga", 0.0, 0.75, 0.1609], ["Ga", 0.25, 0.5, 0.1609], ["Ga", 0.5, 0.25, 0.1609], ["Ga", 0.75, 0.0, 0.1609], ["Ga", 0.5, 0.75, 0.1609], ["Ga", 0.75, 0.5, 0.1609], ["P", 0.125, 0.125, 0.1206], ["P", 0.375, 0.375, 0.1206], ["P", 0.125, 0.625, 0.1206], ["P", 0.375, 0.875, 0.1206], ["P", 0.625, 0.125, 0.1206], ["P", 0.875, 0.375, 0.1206], ["P", 0.625, 0.625, 0.1206], ["P", 0.875, 0.875, 0.1206], ["Ga", 0.0007, 0.0039, 0.0803], ["Ga", 0.2473, 0.256, 0.0784], ["Ga", 0.0028, 0.4997, 0.0788], ["Ga", 0.2509, 0.7487, 0.0809], ["Ga", 0.5053, 0.9972, 0.0796], ["Ga", 0.7539, 0.2463, 0.0799], ["Ga", 0.4962, 0.5026, 0.0789], ["Ga", 0.7475, 0.752, 0.08], ["P", 0.1294, 0.3832, 0.0355], ["P", 0.3743, 0.1211, 0.0384], ["P", 0.1359, 0.8825, 0.0431], ["P", 0.365, 0.6228, 0.0381], ["P", 0.6325, 0.3859, 0.0377], ["P", 0.8694, 0.1151, 0.0399], ["P", 0.6286, 0.8742, 0.0369], ["P", 0.8802, 0.636, 0.0407], ["Ga", 0.9764, 0.2629, 0.0044], ["Ga", 0.2691, 0.9755, 0.9967], ["Ga", 0.0146, 0.7618, 0.0019], ["Ga", 0.2197, 0.5424, 0.9895], ["Ga", 0.5239, 0.2311, 0.0075], ["Ga", 0.7863, 0.9466, 0.9912], ["Ga", 0.4748, 0.7653, 0.0013], ["Ga", 0.7802, 0.5045, 0.9978], ["O", 0.1738, 0.0108, 0.6046], ["Si", 0.3516, 0.9943, 0.7504], ["Si", 0.1768, 0.2195, 0.7226], ["Ca", 0.1411, 0.9896, 0.6654], ["O", 0.9532, 0.7899, 0.8705], ["O", 0.8755, 0.2199, 0.7987], ["O", 0.6364, 0.7219, 0.89], ["O", 0.7031, 0.3248, 0.7482], ["Ca", 0.7205, 0.2326, 0.6876], ["Ca", 0.5097, 0.2948, 0.4727], ["O", 0.8694, 0.5679, 0.5252], ["O", 0.3192, 0.1632, 0.5665], ["O", 0.0978, 0.2239, 0.7634], ["O", 0.0975, 0.4775, 0.5454], ["O", 0.2903, 0.4822, 0.9435], ["Ca", 0.634, 0.6493, 0.5673], ["O", 0.2963, 0.944, 0.8721], ["O", 0.3204, 0.9346, 0.5422], ["O", 0.2724, 0.4123, 0.8671], ["O", 0.5768, 0.3774, 0.6655], ["O", 0.2108, 0.722, 0.4424], ["O", 0.6667, 0.0942, 0.889], ["O", 0.8537, 0.7785, 0.6949], ["O", 0.4893, 0.0475, 0.7458], ["Si", 0.9905, 0.0789, 0.5024], ["O", 0.1281, 0.0586, 0.5271], ["Si", 0.5747, 0.1613, 0.8572], ["O", 0.6606, 0.0208, 0.6902], ["O", 0.7719, 0.0746, 0.9545], ["Ca", 0.9346, 0.3773, 0.9182], ["O", 0.0086, 0.6543, 0.8055], ["O", 0.6411, 0.2289, 0.8189], ["Ca", 0.1888, 0.3351, 0.5018], ["O", 0.8737, 0.9958, 0.5167], ["Si", 0.2014, 0.7155, 0.6321], ["O", 0.526, 0.2877, 0.595], ["Ca", 0.5606, 0.4138, 0.9201], ["O", 0.0129, 0.2041, 0.955], ["O", 0.2879, 0.7658, 0.5959], ["O", 0.9341, 0.8804, 0.9737], ["O", 0.5232, 0.6812, 0.955], ["O", 0.2665, 0.5391, 0.4869], ["O", 0.3037, 0.9904, 0.7949], ["O", 0.8571, 0.3501, 0.4222], ["O", 0.4895, 0.0518, 0.8396], ["O", 0.7242, 0.0905, 0.7602], ["Ca", 0.4146, 0.7995, 0.9062], ["Si", 0.5648, 0.4148, 0.6195], ["O", 0.8042, 0.7664, 0.6094], ["O", 0.8766, 0.856, 0.4275], ["O", 0.3237, 0.6019, 0.714], ["Si", 0.2211, 0.5246, 0.9017], ["O", 0.0407, 0.0255, 0.4583], ["O", 0.9725, 0.424, 0.783], ["O", 0.7687, 0.5529, 0.6847], ["O", 0.4186, 0.4451, 0.7631], ["Ca", 0.4488, 0.3914, 0.8271], ["Si", 0.7353, 0.2244, 0.7815], ["Ca", 0.1283, 0.8356, 0.9026], ["O", 0.5307, 0.8665, 0.579], ["O", 0.9775, 0.5894, 0.729], ["O", 0.0735, 0.2888, 0.8388], ["O", 0.182, 0.5295, 0.7698], ["Si", 0.689, 0.1725, 0.9317], ["Si", 0.0357, 0.5526, 0.7726], ["O", 0.0582, 0.505, 0.4476], ["Si", 0.0072, 0.2863, 0.7962], ["Si", 0.3711, 0.7413, 0.7019], ["Ca", 0.3089, 0.5386, 0.5647], ["Ca", 0.2493, 0.0055, 0.47], ["Ca", 0.6593, 0.0043, 0.5446], ["O", 0.0075, 0.701, 0.5706], ["O", 0.7833, 0.633, 0.4431], ["O", 0.0647, 0.6781, 0.4999], ["Ca", 0.4104, 0.6982, 0.4742], ["O", 0.7104, 0.4698, 0.6101], ["O", 0.5383, 0.1583, 0.5294], ["O", 0.1036, 0.2004, 0.6822], ["O", 0.0227, 0.027, 0.8992], ["O", 0.1888, 0.0238, 0.9529], ["O", 0.7165, 0.8306, 0.9502], ["Ca", 0.0841, 0.4117, 0.6588], ["O", 0.6622, 0.4466, 0.4819], ["O", 0.3914, 0.3553, 0.5307], ["O", 0.7396, 0.3033, 0.9183], ["O", 0.1779, 0.2184, 0.9052], ["O", 0.2703, 0.6614, 0.8905], ["O", 0.6453, 0.8643, 0.7525], ["Ca", 0.8418, 0.9379, 0.9043], ["Si", 0.2303, 0.042, 0.5635], ["Si", 0.6563, 0.6294, 0.8519], ["O", 0.6445, 0.6961, 0.5008], ["O", 0.8738, 0.3506, 0.6568], ["O", 0.6087, 0.7038, 0.8121], ["Si", 0.6617, 0.5882, 0.4675], ["O", 0.1987, 0.5696, 0.63], ["O", 0.2764, 0.1995, 0.4559], ["Si", 0.8163, 0.4795, 0.6445], ["O", 0.5097, 0.7274, 0.6883], ["O", 0.4037, 0.3814, 0.4212], ["O", 0.3772, 0.8703, 0.9725], ["O", 0.5771, 0.5105, 0.86], ["Si", 0.2941, 0.4834, 0.7419], ["O", 0.5611, 0.2032, 0.9564], ["O", 0.2634, 0.0914, 0.7245], ["O", 0.8246, 0.8079, 0.8043], ["O", 0.5464, 0.6019, 0.4359], ["O", 0.5001, 0.2687, 0.8775], ["O", 0.3459, 0.8549, 0.7333], ["O", 0.4151, 0.7039, 0.5378], ["O", 0.8036, 0.6082, 0.8461], ["Si", 0.4456, 0.2417, 0.5562], ["Si", 0.662, 0.7006, 0.9386], ["Si", 0.9045, 0.7151, 0.834], ["O", 0.8904, 0.3924, 0.9826], ["Si", 0.3938, 0.8208, 0.5659], ["O", 0.9315, 0.5662, 0.6298], ["Ca", 0.5873, 0.4963, 0.7225], ["O", 0.6127, 0.1444, 0.4262], ["O", 0.7444, 0.6446, 0.7516], ["O", 0.7307, 0.5706, 0.948], ["Si", 0.7054, 0.7611, 0.7803], ["Si", 0.3392, 0.039, 0.8392], ["O", 0.4882, 0.526, 0.601], ["O", 0.0776, 0.5033, 0.9007], ["Si", 0.6292, 0.0042, 0.7363], ["O", 0.2659, 0.7867, 0.6696], ["Ca", 0.8661, 0.394, 0.4879], ["Ca", 0.6791, 0.8263, 0.664], ["Si", 0.0092, 0.5923, 0.5379], ["Si", 0.2033, 0.2773, 0.8632], ["Si", 0.9407, 0.7113, 0.6135], ["Ca", 0.8686, 0.7749, 0.4904], ["O", 0.978, 0.2255, 0.5018], ["O", 0.2907, 0.1847, 0.8378], ["O", 0.0598, 0.7766, 0.6369], ["O", 0.3909, 0.8996, 0.4281], ["Si", 0.8458, 0.6492, 0.7147], ["O", 0.2382, 0.3613, 0.7168], ["Si", 0.0975, 0.1132, 0.9289], ["Si", 0.1514, 0.6068, 0.4672], ["O", 0.1208, 0.669, 0.9726]]}, "structure_after_r2scan": {"lattice_angstrom": [[10.9, 0.0, 0.0], [0.0, 10.9, 0.0], [0.0, 0.0, 33.881]], "sites_fractional": [["Ga", 0.9695, 0.9785, 0.4094], ["Ga", 0.2869, 0.264, 0.4057], ["Ga", 0.9738, 0.4547, 0.4023], ["Ga", 0.2807, 0.7924, 0.3985], ["Ga", 0.5151, 0.0129, 0.4027], ["Ga", 0.7357, 0.2418, 0.4002], ["Ga", 0.4848, 0.4987, 0.3968], ["Ga", 0.7807, 0.7421, 0.4], ["P", 0.1302, 0.3606, 0.3653], ["P", 0.3823, 0.1255, 0.3617], ["P", 0.1227, 0.8898, 0.3649], ["P", 0.3685, 0.6344, 0.3601], ["P", 0.6251, 0.3809, 0.3607], ["P", 0.8714, 0.1163, 0.3649], ["P", 0.6309, 0.8659, 0.366], ["P", 0.8905, 0.6124, 0.3602], ["Ga", 0.0, 0.2439, 0.3234], ["Ga", 0.2508, 0.0052, 0.3219], ["Ga", 0.007, 0.7522, 0.3223], ["Ga", 0.2431, 0.4974, 0.3227], ["Ga", 0.5022, 0.2527, 0.3211], ["Ga", 0.7484, 0.995, 0.3228], ["Ga", 0.5031, 0.7521, 0.3217], ["Ga", 0.7524, 0.5015, 0.3207], ["P", 0.125, 0.125, 0.2815], ["P", 0.375, 0.375, 0.2815], ["P", 0.125, 0.625, 0.2815], ["P", 0.375, 0.875, 0.2815], ["P", 0.625, 0.125, 0.2815], ["P", 0.875, 0.375, 0.2815], ["P", 0.625, 0.625, 0.2815], ["P", 0.875, 0.875, 0.2815], ["Ga", 0.0, 0.0, 0.2413], ["Ga", 0.25, 0.25, 0.2413], ["Ga", 0.0, 0.5, 0.2413], ["Ga", 0.25, 0.75, 0.2413], ["Ga", 0.5, 0.0, 0.2413], ["Ga", 0.75, 0.25, 0.2413], ["Ga", 0.5, 0.5, 0.2413], ["Ga", 0.75, 0.75, 0.2413], ["P", 0.125, 0.375, 0.2011], ["P", 0.375, 0.125, 0.2011], ["P", 0.125, 0.875, 0.2011], ["P", 0.375, 0.625, 0.2011], ["P", 0.625, 0.375, 0.2011], ["P", 0.875, 0.125, 0.2011], ["P", 0.625, 0.875, 0.2011], ["P", 0.875, 0.625, 0.2011], ["Ga", 0.0, 0.25, 0.1609], ["Ga", 0.25, 0.0, 0.1609], ["Ga", 0.0, 0.75, 0.1609], ["Ga", 0.25, 0.5, 0.1609], ["Ga", 0.5, 0.25, 0.1609], ["Ga", 0.75, 0.0, 0.1609], ["Ga", 0.5, 0.75, 0.1609], ["Ga", 0.75, 0.5, 0.1609], ["P", 0.125, 0.125, 0.1206], ["P", 0.375, 0.375, 0.1206], ["P", 0.125, 0.625, 0.1206], ["P", 0.375, 0.875, 0.1206], ["P", 0.625, 0.125, 0.1206], ["P", 0.875, 0.375, 0.1206], ["P", 0.625, 0.625, 0.1206], ["P", 0.875, 0.875, 0.1206], ["Ga", 0.9993, 0.0044, 0.0807], ["Ga", 0.2462, 0.2563, 0.0786], ["Ga", 0.002, 0.4995, 0.0787], ["Ga", 0.2499, 0.7488, 0.0811], ["Ga", 0.5034, 0.9981, 0.08], ["Ga", 0.7528, 0.2463, 0.0798], ["Ga", 0.495, 0.5029, 0.0792], ["Ga", 0.7464, 0.7527, 0.0803], ["P", 0.1275, 0.3817, 0.0352], ["P", 0.3691, 0.1193, 0.0392], ["P", 0.1322, 0.8814, 0.0436], ["P", 0.3623, 0.621, 0.0384], ["P", 0.6281, 0.3843, 0.038], ["P", 0.8672, 0.1132, 0.0396], ["P", 0.6248, 0.8737, 0.0374], ["P", 0.8771, 0.6349, 0.041], ["Ga", 0.9729, 0.2629, 0.0043], ["Ga", 0.2632, 0.9758, 0.9973], ["Ga", 0.0108, 0.76, 0.0025], ["Ga", 0.217, 0.5401, 0.9898], ["Ga", 0.5171, 0.2297, 0.0083], ["Ga", 0.7819, 0.9458, 0.9922], ["Ga", 0.4694, 0.766, 0.0021], ["Ga", 0.7725, 0.5034, 0.9988], ["O", 0.1659, 0.0057, 0.6053], ["Si", 0.3377, 0.9941, 0.7507], ["Si", 0.161, 0.2188, 0.7223], ["Ca", 0.13, 0.9843, 0.6655], ["O", 0.9361, 0.7841, 0.8722], ["O", 0.8582, 0.2212, 0.7988], ["O", 0.6249, 0.7189, 0.8908], ["O", 0.683, 0.3344, 0.7506], ["Ca", 0.7001, 0.2317, 0.6906], ["Ca", 0.5032, 0.2912, 0.4729], ["O", 0.8618, 0.5614, 0.5249], ["O", 0.3135, 0.1556, 0.5678], ["O", 0.0779, 0.2248, 0.7622], ["O", 0.0903, 0.4716, 0.5449], ["O", 0.2887, 0.4784, 0.9435], ["Ca", 0.6244, 0.6422, 0.5665], ["O", 0.2802, 0.941, 0.8728], ["O", 0.3163, 0.9276, 0.5444], ["O", 0.261, 0.4081, 0.8671], ["O", 0.56, 0.3772, 0.6668], ["O", 0.208, 0.7251, 0.4438], ["O", 0.6563, 0.0929, 0.8897], ["O", 0.8292, 0.7811, 0.6941], ["O", 0.4741, 0.0501, 0.7457], ["Si", 0.9853, 0.0751, 0.5031], ["O", 0.1228, 0.0505, 0.5276], ["Si", 0.5614, 0.1559, 0.8581], ["O", 0.6403, 0.0134, 0.6891], ["O", 0.7614, 0.0731, 0.9553], ["Ca", 0.9188, 0.3802, 0.9196], ["O", 0.9935, 0.6533, 0.807], ["O", 0.6249, 0.2204, 0.8188], ["Ca", 0.1819, 0.3374, 0.4982], ["O", 0.8671, 0.9942, 0.518], ["Si", 0.1891, 0.7079, 0.6321], ["O", 0.5134, 0.2834, 0.5962], ["Ca", 0.542, 0.4106, 0.9216], ["O", 0.0021, 0.205, 0.9542], ["O", 0.2784, 0.7559, 0.5962], ["O", 0.9276, 0.8771, 0.9742], ["O", 0.5143, 0.679, 0.956], ["O", 0.2652, 0.5457, 0.4896], ["O", 0.293, 0.985, 0.7954], ["O", 0.8551, 0.3489, 0.4233], ["O", 0.4761, 0.0446, 0.8419], ["O", 0.7088, 0.1019, 0.755], ["Ca", 0.4032, 0.7983, 0.9078], ["Si", 0.5511, 0.4108, 0.6203], ["O", 0.7935, 0.7581, 0.6083], ["O", 0.8714, 0.8552, 0.428], ["O", 0.3119, 0.6014, 0.715], ["Si", 0.214, 0.52, 0.9024], ["O", 0.0339, 0.0224, 0.4592], ["O", 0.9552, 0.4252, 0.7835], ["O", 0.7512, 0.5522, 0.6854], ["O", 0.3989, 0.443, 0.7641], ["Ca", 0.4369, 0.3855, 0.827], ["Si", 0.7183, 0.228, 0.7814], ["Ca", 0.1133, 0.8295, 0.9034], ["O", 0.5233, 0.861, 0.5841], ["O", 0.955, 0.597, 0.7305], ["O", 0.0619, 0.2864, 0.8378], ["O", 0.1625, 0.5308, 0.7687], ["Si", 0.6774, 0.1704, 0.9326], ["Si", 0.0167, 0.5546, 0.7727], ["O", 0.0641, 0.5003, 0.4482], ["Si", 0.9907, 0.287, 0.7959], ["Si", 0.3576, 0.7403, 0.7021], ["Ca", 0.3016, 0.5352, 0.563], ["Ca", 0.2416, 0.0033, 0.4686], ["Ca", 0.6553, 0.9988, 0.5441], ["O", 0.9999, 0.6909, 0.5712], ["O", 0.7789, 0.6312, 0.4435], ["O", 0.0568, 0.6745, 0.5001], ["Ca", 0.409, 0.7045, 0.4755], ["O", 0.6976, 0.4629, 0.6115], ["O", 0.5335, 0.1539, 0.5307], ["O", 0.0916, 0.1962, 0.6814], ["O", 0.0118, 0.0217, 0.9005], ["O", 0.1777, 0.0248, 0.9547], ["O", 0.7075, 0.8283, 0.9512], ["Ca", 0.0706, 0.4005, 0.6548], ["O", 0.6547, 0.4462, 0.4827], ["O", 0.3827, 0.3484, 0.5309], ["O", 0.7253, 0.3031, 0.92], ["O", 0.1687, 0.2122, 0.9044], ["O", 0.2599, 0.6579, 0.8913], ["O", 0.6289, 0.8719, 0.7566], ["Ca", 0.8292, 0.9365, 0.9053], ["Si", 0.2239, 0.0353, 0.564], ["Si", 0.6402, 0.6264, 0.8527], ["O", 0.6404, 0.696, 0.5011], ["O", 0.857, 0.347, 0.66], ["O", 0.5918, 0.7028, 0.8134], ["Si", 0.6566, 0.5875, 0.4677], ["O", 0.1853, 0.5619, 0.6306], ["O", 0.2723, 0.1973, 0.4557], ["Si", 0.8012, 0.4755, 0.6464], ["O", 0.4976, 0.7257, 0.69], ["O", 0.3973, 0.3817, 0.4227], ["O", 0.372, 0.8713, 0.9732], ["O", 0.5613, 0.5074, 0.8608], ["Si", 0.2762, 0.4827, 0.7421], ["O", 0.5492, 0.198, 0.9573], ["O", 0.248, 0.092, 0.7261], ["O", 0.8083, 0.8061, 0.8058], ["O", 0.54, 0.6029, 0.437], ["O", 0.4878, 0.2644, 0.8782], ["O", 0.3314, 0.8562, 0.7326], ["O", 0.4166, 0.7007, 0.54], ["O", 0.7874, 0.6035, 0.8462], ["Si", 0.4372, 0.2357, 0.5567], ["Si", 0.6532, 0.6984, 0.9394], ["Si", 0.8875, 0.7122, 0.835], ["O", 0.8853, 0.3934, 0.9842], ["Si", 0.3886, 0.8151, 0.5686], ["O", 0.9176, 0.5592, 0.6309], ["Ca", 0.5653, 0.5018, 0.7225], ["O", 0.61, 0.1441, 0.4275], ["O", 0.7224, 0.6491, 0.7517], ["O", 0.7228, 0.569, 0.9488], ["Si", 0.6875, 0.7626, 0.7818], ["Si", 0.3257, 0.0344, 0.8399], ["O", 0.4766, 0.5226, 0.6014], ["O", 0.0706, 0.4975, 0.9035], ["Si", 0.6131, 0.0044, 0.7355], ["O", 0.2529, 0.781, 0.6694], ["Ca", 0.8561, 0.3864, 0.4888], ["Ca", 0.6578, 0.8254, 0.6594], ["Si", 0.0016, 0.5859, 0.5372], ["Si", 0.1908, 0.2737, 0.8627], ["Si", 0.9296, 0.7028, 0.6132], ["Ca", 0.8633, 0.773, 0.4898], ["O", 0.974, 0.2219, 0.5032], ["O", 0.2788, 0.1808, 0.8372], ["O", 0.0473, 0.7685, 0.637], ["O", 0.3897, 0.8993, 0.4294], ["Si", 0.8236, 0.6531, 0.7148], ["O", 0.2217, 0.3606, 0.7167], ["Si", 0.0869, 0.1107, 0.9293], ["Si", 0.1501, 0.6083, 0.4679], ["O", 0.12, 0.6688, 0.9737]]}, "definitions": "The barrier for holes is the channel's valence edge less the insulator's, and that for electrons is the insulator's conduction edge less the channel's. By our own rule, the glass's valence edge passes over one filled level for every 20 anions, which in oxides usually puts it 0.2 to 0.7 eV under the highest, and with nitrogen can put it further. Its conduction edge passes over up to as many empty levels that are spread over fewer than ten atoms.", "run_times": ["r²SCAN and HSE06 on the channel's crystal in our DFT code (8 atoms): 15 s on 16 vCPUs (AMD EPYC).", "melt, quench and vibrations of the glass with PET-MAD, 6 runs (117 atoms): 1,856 to 2,880 s each on 4 vCPUs (AMD EPYC).", "r²SCAN relaxation of the glass in our DFT code, 6 runs (117 atoms): 149 to 402 s each on 16 vCPUs (AMD EPYC).", "levels of the glass in our DFT code, once with HSE06 and twice with dielectric-dependent PBE0, 6 runs (117 atoms): 276 to 575 s each on 16 vCPUs (AMD EPYC).", "melt and quench of the insulator on the channel with PET-MAD, 10 runs (230 atoms): 533 to 1,181 s each on 16 vCPUs (AMD EPYC, Intel Xeon).", "r²SCAN relaxation of the stack in our DFT code, 10 runs (230 atoms): 179 to 466 s each on 16 vCPUs (Intel Xeon)."]}